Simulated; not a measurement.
{"formula": "ScTi4In5", "space_group": "P4/mmm", "property": "magnetic moments under pressure", "method": {"name": "r²SCAN, from cells of slightly less and more volume with the shape and atoms relaxed, at 0 K", "program": "dft", "known_error": "In our tests of r²SCAN on three strongly magnetic metals, the net moment's fall with pressure was within 12% of the measured one in two of them, but three times too small in YFe₂, and in 29 crystals whose d ln m/d ln V was 1 or more, another meta-GGA found no magnetic order in half, and typically differed by a factor of two in the rest."}, "notes": ["The remaining notes are on the crystal's structure and ground state.", "r²SCAN can give a metal moments that are too large, or that the real one lacks, and can choose the wrong order."], "structure": {"cell": {"a": 3.017, "c": 21.671}, "sites": [["Sc", "1a", 0, 0, 0], ["Ti", "2g", 0, 0, 0.2057], ["Ti", "2g", 0, 0, 0.4029], ["In", "1d", 0.5, 0.5, 0.5], ["In", "2h", 0.5, 0.5, 0.1067], ["In", "2h", 0.5, 0.5, 0.305]], "relaxed_in": "r²SCAN", "starting_structure": "a calculated one from the Alexandria database"}, "values": {"log_moment_slope_with_log_volume": 1.89, "hydrostatic_bulk_modulus_GPa": 92.8}, "ground_state": {"method": "r²SCAN", "program": "dft", "energy_above_hull_meV_per_atom": 11, "magnetic_order": "antiferromagnetic"}, "notes_on_the_results": {"notes": ["With 2% less and more volume (steps of 0.02 in ln V), and the shape and atoms relaxed, in the same magnetic order, the pressure changes by +1.94 and −1.77 GPa, which is a bulk modulus of 92.8 GPa. Each 1% of volume changes a by 0.32% and c by 0.36%.", "The integral of the spin density's size, which is 0.45 μB per atom, changes by −3.62% when squeezed and by +3.94% when stretched, so d ln m/d ln V is 1.89."]}, "run_times": {"this_property": ["r²SCAN relaxation in a fixed cell, 7 runs (20 atoms, 256 k-points, spin-polarised): from 30 s (3 steps) to 44 s (2 steps) on 16 vCPUs (AMD EPYC), summing to 4.3 min."]}}